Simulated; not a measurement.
{"formula": "Cu2AlCrO4", "space_group": "P-3m1", "property": "infrared spectrum", "method": {"name": "r²SCAN+U (U = 1 eV on Cr), from the harmonic vibrations at Γ and the Born charges, with those charges from Berry phases, and with the electronic permittivity in HSE06", "program": "dft", "known_error": "In our tests of r²SCAN on 200 measured infrared and Raman lines of 41 crystals, half of the frequencies were within 1.6% and nine in ten within 7%, soft ones worst, but no intensity was compared with a measurement; none of those tests was on a magnet."}, "notes": ["In our tests HSE06's electronic permittivity was 5% below the measured one in MnO, and 7 to 25% below PBEsol+U's in four oxides.", "By symmetry, the optical modes are 3A1g + 3Eg, seen in Raman spectra alone; and 4A2u + 4Eu, seen in infrared spectra alone.", "Only a few kinds of bond are examined in naming a mode's motion, so it may also stretch others.", "The magnetic order has less symmetry than the atoms, and the modes are averaged over its domains, so any splitting that it causes is left out.", "The lines are at their harmonic, transverse frequencies. Stability away from Γ wasn't calculated. Intensities are areas, averaged over directions and for a mole of the formula as it's written. A relative one has the largest as 100, and is null where symmetry forbids the line. Brackets give the direction of the field that is absorbed. Only the main shares of the kinetic energy are given.", "The remaining notes are on the crystal's structure and ground state.", "r²SCAN binds monovalent Cu in oxides too weakly against divalent Cu and the metal, by about 0.1 eV for each Cu atom in our test against measurement. So it makes Cu₂O unstable against CuO and Cu, though the real one is stable.", "In our tests on oxides, the gap in r²SCAN with a U missed measured ones by 0.5 eV on average, and was about as often too wide as too narrow.", "r²SCAN+U can choose the wrong magnetic order, or give one to a crystal that really has none."], "caution": "The crystal's structure or ground state is in some doubt; see the notes after the results.", "values": {"infrared_active_lines": 8, "strongest_line_cm-1": 522, "its_intensity_km_per_mol": 1927, "total_intensity_km_per_mol": 4897, "highest_polar_longitudinal_frequency_cm-1": 866, "lines": [{"frequency_cm-1": 67, "symmetry": "Eu (⊥ c)", "relative_intensity": 0, "raman_active": false, "kinetic_energy": "O 43%, Cr 34%, Al 22%"}, {"frequency_cm-1": 109, "symmetry": "Eg", "relative_intensity": null, "raman_active": true, "kinetic_energy": "Cu 99%"}, {"frequency_cm-1": 152, "symmetry": "Eu (⊥ c)", "relative_intensity": 0, "raman_active": false, "kinetic_energy": "Cu 51%, Al 18%, O 18%"}, {"frequency_cm-1": 261, "symmetry": "A1g", "relative_intensity": null, "raman_active": true, "kinetic_energy": "Cu 90%"}, {"frequency_cm-1": 294, "symmetry": "A2u (∥ c)", "relative_intensity": 0, "raman_active": false, "kinetic_energy": "Cr 51%, O 24%, Al 20%"}, {"frequency_cm-1": 422, "symmetry": "Eg", "relative_intensity": null, "raman_active": true, "kinetic_energy": "O 100%", "motion": "stretches Al–O"}, {"frequency_cm-1": 432, "symmetry": "A2u (∥ c)", "relative_intensity": 0, "raman_active": false, "kinetic_energy": "Cu 42%, Al 35%"}, {"frequency_cm-1": 470, "symmetry": "Eu (⊥ c)", "relative_intensity": 67, "raman_active": false, "kinetic_energy": "O 50%, Al 49%", "motion": "stretches Al–O"}, {"frequency_cm-1": 476, "symmetry": "Eg", "relative_intensity": null, "raman_active": true, "kinetic_energy": "O 100%"}, {"frequency_cm-1": 522, "symmetry": "Eu (⊥ c)", "relative_intensity": 100, "raman_active": false, "kinetic_energy": "O 66%, Cr 34%"}, {"frequency_cm-1": 695, "symmetry": "A2u (∥ c)", "relative_intensity": 76, "raman_active": false, "kinetic_energy": "O 72%", "motion": "stretches Cu–O"}, {"frequency_cm-1": 726, "symmetry": "A1g", "relative_intensity": null, "raman_active": true, "kinetic_energy": "O 98%", "motion": "stretches Cu–O"}, {"frequency_cm-1": 782, "symmetry": "A2u (∥ c)", "relative_intensity": 11, "raman_active": false, "kinetic_energy": "O 70%, Al 22%", "motion": "stretches Cu–O and Al–O"}, {"frequency_cm-1": 786, "symmetry": "A1g", "relative_intensity": null, "raman_active": true, "kinetic_energy": "O 92%", "motion": "stretches Cu–O"}]}, "structure": {"cell": {"a": 2.9, "c": 11.388}, "sites": [["Cu", "2d", "1/3", "2/3", 0.2467], ["Al", "1a", 0, 0, 0], ["Cr", "1b", 0, 0, 0.5], ["O", "2d", "1/3", "2/3", 0.0833], ["O", "2d", "1/3", "2/3", 0.4082]], "relaxed_in": "r²SCAN+U (U = 1 eV on Cr)", "starting_structure": "a calculated one from the Open Quantum Materials Database"}, "ground_state": {"method": "r²SCAN+U", "program": "dft", "energy_above_hull_meV_per_atom": 9, "magnetic_order": "antiferromagnetic"}, "notes_on_the_results": {"notes": ["The Born charges, as means over directions and each element's atoms, are 0.99 for Cu, 3.25 for Al, 2.93 for Cr and −2.04 for O. A line's dipole needn't follow from the mean Born charges, since their principal values run from 0.72 to 1.52 for Cu, from 1.69 to 3.55 for Cr and from −2.63 to −1.48 for O.", "The remaining notes are on the crystal's structure and ground state.", "A non-collinear magnetic order, of which none was calculated, is likely to be lower.", "In its magnetic order, a distortion strains the crystal by up to 0.2% and shifts atoms by up to 0.02 Å, which is averaged out in the structure that is given."]}, "run_times": {"this_property": ["r²SCAN+U finite-difference Γ-point phonons with their ground state (32 atoms, 48 k-points, spin-polarised): 8.9 min on 16 vCPUs (AMD EPYC).", "r²SCAN+U single point with Berry-phase polarisation, 25 runs (32 atoms, 150 k-points, spin-polarised): 24 s to 3.4 min each on 16 vCPUs, summing to 45 min.", "HSE06 single point (32 atoms, 12 k-points, spin-polarised): 48 s on 16 vCPUs (Intel Xeon).", "HSE06 DFPT permittivity and Born charges with their ground state (32 atoms, 12 k-points, further k-points of its own for the field's response, spin-polarised): 13 min on 32 vCPUs (Intel Xeon).", "Together these used 22 vCPU-hours."]}}